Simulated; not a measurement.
{"formula": "Ca2Ag3", "space_group": "R-3m", "property": "plasma frequency and Fermi velocity", "method": {"name": "r²SCAN", "program": "The DFT code and BoltzTraP2 26.3.1", "known_error": "In our tests on 28 metals, its plasma frequencies missed the measured ones by 13% in the median and were mostly too high, most of all in the magnets Fe and FeSn, at 1.7 and 2.6 times the measured."}, "notes": ["BoltzTraP2 interpolated the bands from 1175 irreducible k-points. The sums over the Fermi surface are at 300 K, without spin–orbit coupling. The plasma frequency is Drude's, unscreened. All electrons are taken to have one mean free path λ, which isn't calculated. Correlations that make electrons heavier are left out."], "caution": "The crystal's structure or ground state is in some doubt; see the notes after the results.", "structure": {"cell": {"a": 4.704, "c": 19.92}, "sites": [["Ca", "6c", 0, 0, 0.4093], ["Ag", "3a", 0, 0, 0], ["Ag", "6c", 0, 0, 0.1531]], "relaxed_in": "r²SCAN", "starting_structure": "a calculated one from the Alexandria database"}, "values": {"plasma_frequency_eV": 4.79, "rms_fermi_velocity_1e5_m_per_s": 7.36, "resistivity_times_mean_free_path_1e-16_ohm_m2": 16.6, "lowest_plasma_frequency_eV": 4.7, "highest_plasma_frequency_eV": 4.98, "resistivity_times_mean_free_path_along_best_axis_1e-16_ohm_m2": 16.5, "resistivity_times_mean_free_path_along_worst_axis_1e-16_ohm_m2": 16.7}, "ground_state": {"method": "r²SCAN", "program": "dft", "energy_above_hull_meV_per_atom": 78, "magnetic_order": "none"}, "notes_on_the_results": {"notes": ["The plasma frequency is 4.70 eV in the ab plane and 4.98 along c, with a root mean square of 4.79. On their own k-mesh, these sums have 0.41 states per eV and atom at the Fermi level.", "The resistivity times λ is 16.7 × 10⁻¹⁶ Ω m² in the ab plane and 16.5 along c, with a harmonic mean of 16.6.", "The remaining notes are on the crystal's structure and ground state.", "Another structure of this formula, one from Alexandria in space group Cmce, lies 46 meV per atom below the crystal."]}, "run_times": {"this_property": ["r²SCAN single point with band energies, 5 runs (5 atoms, 392 k-points): from 6 s (bands at 72 k-points) to 48 s (bands at 320 k-points) on 4 vCPUs, summing to 2.0 min.", "r²SCAN single point with band energies, 2 runs (5 atoms, 392 k-points): 6 s (bands at 512 k-points) and 8 s (bands at 1,175 k-points) on 16 vCPUs (AMD EPYC).", "BoltzTraP2, band interpolation and Boltzmann transport, 4 runs (5 atoms, 4 bands): from 9 s (72 irreducible k-points) to 15 s (1,175 irreducible k-points) on 4 vCPUs (AMD EPYC), summing to 44 s.", "Together these used 15 vCPU-minutes."]}}